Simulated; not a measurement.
{"formula": "CdZnSe2", "space_group": "I-42d", "property": "pair of antisites", "of": {"defect": "Cd and Zn on each other's sites", "charge": 0}, "method": {"name": "r²SCAN+rVV10 supercell, relaxed in a fixed cell", "program": "dft", "known_error": "It wasn't checked against measurement; in seven tests a larger cell changed it by up to 0.34 eV, and may change it by more where the two atoms aren't neighbours or leave their sites."}, "notes": ["Two nearby atoms of unlike elements, from among Cd and Zn, were exchanged in a supercell of 64 atoms that repeats every 11.8 Å, and all atoms were relaxed in the fixed cell.", "Only the neutral defect was calculated, though in a crystal with a gap a charged one may cost less.", "The remaining notes are on the crystal's structure and ground state.", "The gap in r²SCAN+rVV10 is typically 20 to 30% too narrow, by our tests."], "structure": {"cell": {"a": 5.895, "c": 11.604}, "sites": [["Cd", "4a", 0, 0, 0], ["Zn", "4b", 0, 0, 0.5], ["Se", "8d", 0.278, 0.25, 0.125]], "relaxed_in": "r²SCAN+rVV10", "starting_structure": "a calculated one from the Alexandria database"}, "values": {"energy_to_exchange_two_nearby_atoms_eV": 0.13}, "ground_state": {"method": "r²SCAN+rVV10", "program": "dft", "energy_above_hull_meV_per_atom": 4, "magnetic_order": "none"}, "notes_on_the_results": {"notes": ["The cheapest pair is Cd–Zn (4.17 Å), whose exchange takes 0.13 eV.", "The mean distance to the atoms that were nearest to each site goes from 2.64 to 2.47 Å with Zn on Cd's site (4 Se) and from 2.45 to 2.62 Å with Cd on Zn's site (4 Se).", "The crystal's gap in r²SCAN+rVV10 is 1.36 eV, and the swap leaves no level deep in it, and no free electrons or holes.", "A learned potential (PET-OMat) gave DFT its first guesses, and found no other low minimum by pushing the atoms around this pair, leaving aside any in which it goes back. Also relaxed: Cd–Zn (4.14 Å), at the same energy."]}, "run_times": {"this_property": ["The learned potential PET-OMat, relaxations of a supercell with an antisite pair (64 atoms, 2 defect positions): 20 s on 16 vCPUs (Intel Xeon).", "r²SCAN+rVV10 relaxation in a fixed cell, 3 runs (64 atoms, 9 k-points): from 64 s (3 steps) to 84 s (4 steps) on 16 vCPUs (AMD EPYC), summing to 3.7 min.", "r²SCAN+rVV10 single point, 6 runs (64 atoms): from 97 s (9 k-points, spin-polarised) to 2.0 min (16 k-points) on 16 vCPUs (AMD EPYC), summing to 11 min.", "r²SCAN+rVV10 single point, 2 runs (8 atoms): 13 s (72 k-points) and 18 s (128 k-points) on 4 vCPUs (AMD EPYC).", "Together these used 4.1 vCPU-hours.", "Its runs, timed or not, include those on the perfect crystal."]}}